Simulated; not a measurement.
{"formula": "PdAg6Au12", "space_group": "R-3", "property": "Bader charges", "method": {"name": "r²SCAN, with Bader's analysis of the density", "program": "our DFT code", "known_error": "In our tests on over 100 crystals, our DFT code's and VASP's mean charges of an element differed by 0.01 e in the median, and by about 0.3 e at most, in perchlorates, where our DFT code's match a calculation with all the electrons."}, "notes": ["A Bader charge is not an oxidation state: in a salt it's usually smaller, and in an alloy it also counts how the atoms share the space.", "Our own script averages the atoms' charges, and gives any maximum of the density on a bond between two like atoms of a non-metal or metalloid to those atoms.", "Electrons between the atoms, as in an electride, count as an atom's unless the density has a maximum there.", "The values leave out spin–orbit coupling."], "structure": {"cell": {"a": 12.624, "c": 7.141}, "sites": [["Pd", "3a", 0, 0, 0], ["Ag", "18f", 0.0177, 0.1395, 0.6662], ["Au", "18f", 0.0346, 0.2802, 0.3305], ["Au", "18f", 0.0728, 0.5613, 0.6687]], "relaxed_in": "r²SCAN", "starting_structure": "a calculated one from the Alexandria database"}, "values": {"mean_charges_e": {"Pd": -0.06, "Ag": 0.2, "Au": -0.1}, "mean_basin_volumes_Å3": {"Pd": 16.5, "Ag": 15.8, "Au": 18.1}}, "ground_state": {"method": "r²SCAN", "program": "our DFT code", "energy_above_hull_meV_per_atom": 16, "magnetic_order": "none"}, "run_times": {"this_property": ["Our DFT code, r²SCAN single point with Bader charges (19 atoms, 256 k-points): 43 s on 16 vCPUs (Intel Xeon)."]}}